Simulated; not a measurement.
{"material": "amorphous SiO₂/largely crystalline HfO₂ with an oxide layer of 75% Ce and 25% Tc", "family": "dipole layers between amorphous silica and largely crystalline hafnia", "design": {"dopant": "Ce", "codopant": "Tc", "share": 25}, "added_cations_1e14_per_cm2": {"Ce": 5.44, "Tc": 1.81}, "method": "Learned potentials made this structure. NEP89 quenched the two films, and PET-MAD relaxed them, and then, with every mass set to 25 u, melted the middle of the stack at 5000 K, held it at 3200 K for 4.5 ps, cooled it to 1400 K in 9 ps and then to 100 K, and relaxed it. r²SCAN at 500 eV (PAW, Γ point, dipole correction) then relaxed it for up to 12 steps, towards 0.12 eV/Å. Atoms tagged 0 stayed where the potentials put them, and those tagged 2 moved as one body. The undoped stacks' and crystalline oxides' values were calculated beforehand in the DFT code, with the same PAW files. A threshold shift is the vacuum step of a blank, which is the same stack with a layer of HfO₂, less this stack's. In trials with Tc alone, no chain of bonds joined the silica to the hafnia in 8 of 11 cells. The shift of such a cell is that of two separate faces with the oxide between them, and not of a bonded gate stack.", "check_against_measurements": "This method missed its check: for six elements, differences between mean shifts were 0.32 V off, where 0.25 was allowed and predicting no change gives 0.44. That supports a large change's direction, and not its size. The other quantities are unchecked. No measured shift was compared for Ce. No measured shift was compared for Tc.", "limits": "There is no silicon channel, gate metal or fixed charge, and the layer was put at the interface by hand. The potentials have no explicit long-range electrostatics. PET-MAD's energies favour large dipoles more than r²SCAN's do, so it probably exaggerates differences between layers. The slab's free faces can set its gap. The melt's height is fixed by an assumed volume for each oxide, which the added thickness mostly repeats.", "note": "This is one small glass. Its step scatters from glass to glass by 0.6 to 1.2 V, depending on the layer, so only the mean of many is a prediction. A state's shares are as the DFT code divides it among the atoms, and another division would give other shares.", "zero_of_the_shifts": "The blank only adds HfO₂ to HfO₂, which should shift nothing, yet its vacuum step lies 0.26 ± 0.05 V from that of the stack with no layer, for an unknown cause. So the zero of these shifts is unsure by about that much, and those from the blank were mostly more negative than the measured ones.", "threshold_shift_of_all_cells_V": {"mean": -0.52, "standard_error": 0.061, "cells": 114, "mean_from_the_stack_with_no_layer": -0.253}, "r2SCAN": {"vacuum_step_hafnia_less_silica_eV": 0.026, "slab_gap_eV": 0.745, "highest_filled_state_shares": {"O": 0.92, "Si": 0.01, "Hf": 0.03, "Ce": 0.04, "Tc": 0.0}, "lowest_empty_state_shares": {"O": 0.02, "Si": 0.0, "Hf": 0.0, "Ce": 0.98, "Tc": 0.0}, "threshold_shift_V": -1.884, "largest_force_left_eV_per_angstrom": 0.546, "dopants": {"Ce": {"effective_coordination_number": 4.37, "oxygen_bond_angstrom": 2.172, "share_of_its_oxygens_on_Si": 0.37, "share_of_its_oxygens_on_Hf": 0.37}, "Tc": {"effective_coordination_number": 4.22, "oxygen_bond_angstrom": 1.743, "share_of_its_oxygens_on_Si": 0.0, "share_of_its_oxygens_on_Hf": 0.22}}, "Si_O_Si_bridges": 42, "oxygens_on_one_Si": 13, "O_O_bonds": 0}, "structure_from_the_learned_potentials": {"cell_angstrom": [10.5, 10.5, 30.0], "elements": "O O Si O Si O O O O O Si Si O O O O O O O Si O O Si O O O O O Si O O O O Si O Si O Si O O Si O O O Si O O O Si O Si Si Si Si Si O O O O O O O O O Si Si Si Si O Si O Si Hf O O O Hf Hf O O O O O O Hf Hf O O O O O O O O O O O O O O O Hf Hf O O Hf Hf O O Hf Hf O O O Hf O O Hf Hf Hf O Hf O O O O O Hf O O Hf Hf O Hf O O O O Hf Hf O O Hf Hf O Ce O O Ce O O O Ce O O O O O Tc O O O O Tc O Ce O O Ce Ce O", "tags": "000100110111100000111011001101010000010101100100101111111100111110000000112212212121222121111221222222112111122221221122112121122211211112121112111111111111111111111111111", "positions_angstrom": [[3.497, 2.172, 6.154], [4.709, 10.22, 8.481], [0.591, 2.062, 8.516], [7.45, 2.592, 8.948], [2.102, 1.363, 6.164], [1.678, 7.81, 5.056], [0.975, 2.238, 10.089], [2.911, 3.419, 11.281], [9.574, 1.588, 8.172], [8.397, 0.721, 10.522], [6.776, 3.89, 9.567], [8.642, 5.614, 11.414], [5.382, 3.654, 10.332], [1.025, 2.388, 5.499], [9.637, 4.157, 6.247], [4.038, 8.484, 5.708], [7.383, 0.137, 8.123], [5.687, 0.768, 6.314], [5.234, 7.904, 10.35], [4.314, 4.338, 11.317], [9.614, 6.512, 10.362], [10.448, 8.305, 8.789], [4.634, 1.011, 9.483], [7.743, 4.417, 10.743], [1.365, 6.654, 7.437], [8.922, 6.267, 7.868], [7.788, 8.173, 9.419], [2.377, 7.669, 9.702], [2.509, 8.99, 5.814], [6.947, 9.385, 11.671], [2.26, 10.498, 5.289], [3.228, 1.03, 10.231], [4.19, 7.248, 8.085], [8.236, 1.189, 8.991], [9.948, 6.637, 5.522], [6.011, 10.142, 7.456], [7.526, 5.428, 5.827], [3.979, 7.15, 9.687], [5.747, 3.474, 6.229], [1.011, 4.328, 14.292], [4.978, 2.168, 6.769], [7.341, 6.726, 11.476], [8.852, 5.574, 13.025], [4.911, 2.234, 8.412], [9.001, 5.64, 6.376], [4.115, 7.49, 17.709], [5.216, 6.1, 6.189], [1.629, 1.094, 7.713], [8.363, 6.5, 14.297], [0.963, 3.523, 7.876], [5.583, 3.461, 16.95], [9.136, 7.367, 9.054], [9.787, 7.286, 16.722], [2.206, 1.833, 11.222], [6.819, 8.052, 10.772], [3.801, 5.673, 10.4], [4.98, 4.488, 12.747], [1.791, 1.178, 12.56], [6.573, 4.87, 8.282], [2.074, 9.091, 7.367], [7.073, 1.38, 12.838], [5.792, 0.933, 10.58], [9.532, 6.306, 15.411], [2.651, 2.218, 19.178], [7.069, 0.503, 11.497], [6.244, 4.941, 6.675], [4.938, 7.596, 6.717], [1.471, 7.997, 8.362], [6.199, 8.6, 6.989], [1.042, 6.544, 5.838], [1.518, 5.007, 5.554], [0.704, 3.779, 6.274], [1.004, 6.133, 19.343], [2.906, 6.322, 14.955], [6.28, 6.477, 23.128], [9.78, 3.954, 22.939], [6.283, 3.965, 20.795], [8.03, 5.361, 23.421], [8.026, 9.24, 24.874], [8.033, 10.444, 21.382], [6.28, 3.952, 22.937], [4.728, 2.746, 20.438], [2.78, 6.476, 23.13], [1.064, 5.047, 21.222], [4.529, 5.362, 23.42], [1.028, 0.114, 23.406], [8.033, 6.802, 24.941], [1.986, 5.989, 12.379], [9.779, 1.233, 23.12], [2.784, 8.984, 15.216], [10.108, 7.391, 20.166], [6.495, 2.765, 18.149], [6.04, 8.523, 15.821], [4.527, 9.241, 24.878], [4.53, 6.801, 24.944], [7.856, 2.694, 20.519], [6.277, 9.205, 22.925], [4.528, 3.988, 24.89], [9.78, 6.479, 23.119], [4.528, 1.546, 24.935], [9.78, 9.208, 22.923], [6.28, 7.951, 24.511], [2.74, 3.63, 20.728], [9.476, 10.324, 19.158], [2.78, 9.202, 22.924], [8.238, 6.395, 19.554], [9.572, 9.196, 20.784], [1.041, 10.01, 21.074], [6.297, 5.589, 19.495], [1.028, 5.362, 23.419], [9.78, 7.949, 24.506], [1.03, 3.988, 24.891], [1.029, 1.545, 24.937], [3.806, 7.921, 12.895], [2.78, 7.951, 24.511], [2.779, 1.228, 23.119], [8.105, 5.149, 21.32], [8.008, 1.356, 18.724], [9.78, 2.695, 24.518], [6.279, 2.694, 24.517], [3.13, 10.176, 19.124], [4.328, 6.372, 19.436], [8.028, 3.987, 24.893], [9.745, 4.999, 19.281], [2.778, 3.952, 22.935], [4.499, 10.438, 21.373], [5.444, 5.077, 17.05], [4.528, 0.112, 23.405], [1.025, 6.8, 24.941], [6.279, 1.229, 23.122], [3.313, 9.35, 17.136], [4.525, 1.448, 18.668], [8.029, 1.546, 24.939], [2.983, 9.143, 20.816], [7.709, 8.118, 20.421], [4.841, 8.047, 20.468], [0.948, 2.506, 20.944], [1.028, 9.24, 24.877], [9.746, 3.601, 20.724], [8.029, 0.115, 23.405], [4.634, 0.199, 17.078], [4.429, 5.167, 21.277], [6.263, 9.504, 20.809], [2.779, 2.694, 24.515], [6.29, 0.339, 19.322], [0.961, 0.995, 19.001], [10.098, 4.417, 11.344], [8.92, 3.23, 14.625], [1.173, 4.948, 10.455], [10.446, 4.205, 16.841], [2.776, 4.989, 19.178], [0.77, 1.935, 15.648], [0.956, 10.202, 14.858], [0.649, 6.907, 17.514], [2.452, 7.412, 19.999], [4.167, 2.805, 17.254], [9.595, 0.146, 14.232], [8.098, 8.051, 14.036], [2.428, 7.2, 13.553], [8.041, 0.694, 16.845], [6.127, 3.06, 15.447], [6.977, 5.695, 14.682], [8.476, 7.07, 17.685], [0.024, 3.463, 15.339], [0.986, 8.164, 13.529], [7.926, 9.834, 15.295], [1.52, 10.349, 17.092], [9.794, 2.378, 18.899], [6.892, 3.537, 13.647], [5.234, 6.766, 15.781], [9.823, 8.809, 16.124]]}, "structure_after_r2SCAN": {"cell_angstrom": [10.5, 10.5, 30.0], "elements": "O O Si O Si O O O O O Si Si O O O O O O O Si O O Si O O O O O Si O O O O Si O Si O Si O O Si O O O Si O O O Si O Si Si Si Si Si O O O O O O O O O Si Si Si Si O Si O Si Hf O O O Hf Hf O O O O O O Hf Hf O O O O O O O O O O O O O O O Hf Hf O O Hf Hf O O Hf Hf O O O Hf O O Hf Hf Hf O Hf O O O O O Hf O O Hf Hf O Hf O O O O Hf Hf O O Hf Hf O Ce O O Ce O O O Ce O O O O O Tc O O O O Tc O Ce O O Ce Ce O", "tags": "000100110111100000111011001101010000010101100100101111111100111110000000112212212121222121111221222222112111122221221122112121122211211112121112111111111111111111111111111", "positions_angstrom": [[3.497, 2.172, 6.154], [4.709, 10.22, 8.481], [0.591, 2.062, 8.516], [7.428, 2.581, 8.915], [2.102, 1.363, 6.164], [1.678, 7.81, 5.056], [0.952, 2.218, 10.086], [2.87, 3.502, 11.317], [9.574, 1.588, 8.172], [8.396, 0.76, 10.535], [6.713, 3.852, 9.541], [8.57, 5.562, 11.35], [5.295, 3.65, 10.276], [1.025, 2.388, 5.499], [9.637, 4.157, 6.247], [4.038, 8.484, 5.708], [7.383, 0.137, 8.123], [5.687, 0.768, 6.314], [5.246, 7.968, 10.295], [4.314, 4.368, 11.317], [9.559, 6.506, 10.356], [10.448, 8.305, 8.789], [4.622, 1.016, 9.478], [7.643, 4.354, 10.75], [1.365, 6.654, 7.437], [8.922, 6.267, 7.868], [7.805, 8.214, 9.39], [2.385, 7.691, 9.686], [2.509, 8.99, 5.814], [6.956, 9.4, 11.642], [2.26, 10.498, 5.289], [3.244, 1.096, 10.278], [4.19, 7.248, 8.085], [8.236, 1.189, 8.991], [9.948, 6.637, 5.522], [6.011, 10.142, 7.456], [7.526, 5.428, 5.827], [3.983, 7.191, 9.691], [5.747, 3.474, 6.229], [0.888, 4.601, 14.027], [4.978, 2.168, 6.769], [7.269, 6.686, 11.359], [8.665, 5.512, 12.974], [4.911, 2.234, 8.412], [9.001, 5.64, 6.376], [3.746, 7.445, 17.289], [5.216, 6.1, 6.189], [1.629, 1.094, 7.713], [8.222, 6.535, 14.196], [0.963, 3.523, 7.876], [5.296, 3.435, 16.74], [9.133, 7.375, 9.044], [9.531, 7.604, 16.463], [2.175, 1.922, 11.192], [6.824, 8.072, 10.726], [3.817, 5.742, 10.467], [5.038, 4.481, 12.721], [1.706, 1.298, 12.546], [6.573, 4.87, 8.282], [2.074, 9.091, 7.367], [6.964, 1.384, 12.822], [5.804, 0.939, 10.539], [9.49, 6.501, 15.214], [2.24, 2.196, 18.76], [7.054, 0.517, 11.478], [6.244, 4.941, 6.675], [4.938, 7.596, 6.717], [1.471, 7.997, 8.362], [6.199, 8.6, 6.989], [1.042, 6.544, 5.838], [1.518, 5.007, 5.554], [0.704, 3.779, 6.274], [0.602, 6.052, 18.831], [3.005, 6.614, 14.287], [5.843, 6.431, 22.696], [9.343, 3.908, 22.506], [5.889, 3.9, 20.315], [7.593, 5.316, 22.988], [7.589, 9.195, 24.442], [7.603, 10.416, 20.92], [5.843, 3.907, 22.504], [4.289, 2.68, 20.082], [2.343, 6.43, 22.698], [0.624, 5.007, 20.751], [4.092, 5.317, 22.988], [0.591, 0.068, 22.974], [7.596, 6.756, 24.508], [1.654, 6.485, 12.147], [9.342, 1.188, 22.688], [2.54, 9.076, 14.8], [9.706, 7.308, 19.776], [6.162, 2.923, 18.047], [5.74, 8.598, 15.474], [4.09, 9.196, 24.446], [4.093, 6.755, 24.511], [7.49, 2.628, 20.265], [5.84, 9.159, 22.493], [4.091, 3.942, 24.457], [9.343, 6.434, 22.686], [4.091, 1.5, 24.503], [9.343, 9.162, 22.491], [5.844, 7.906, 24.079], [2.333, 3.596, 20.326], [9.078, 10.284, 18.767], [2.343, 9.157, 22.492], [7.844, 6.382, 19.146], [9.152, 9.111, 20.385], [0.605, 9.95, 20.653], [5.902, 5.602, 19.079], [0.592, 5.316, 22.987], [9.343, 7.904, 24.073], [0.593, 3.942, 24.459], [0.592, 1.5, 24.505], [3.469, 8.561, 12.285], [2.343, 7.905, 24.079], [2.342, 1.183, 22.687], [7.691, 5.121, 20.871], [7.611, 1.302, 18.53], [9.343, 2.65, 24.086], [5.842, 2.649, 24.085], [2.605, 10.111, 18.758], [3.916, 6.311, 19.049], [7.591, 3.942, 24.461], [9.31, 4.974, 18.808], [2.341, 3.906, 22.503], [4.041, 10.381, 20.926], [4.97, 5.024, 16.738], [4.091, 0.067, 22.972], [0.588, 6.755, 24.508], [5.842, 1.183, 22.69], [2.803, 9.26, 16.885], [4.068, 1.329, 18.359], [7.592, 1.5, 24.507], [2.535, 9.032, 20.443], [7.292, 8.076, 20.036], [4.406, 8.001, 20.06], [0.538, 2.461, 20.546], [0.591, 9.195, 24.445], [9.35, 3.61, 20.328], [7.592, 0.07, 22.973], [4.161, 0.03, 16.774], [4.024, 5.115, 20.838], [5.825, 9.44, 20.411], [2.342, 2.649, 24.082], [5.831, 0.306, 18.944], [0.526, 0.973, 18.686], [9.976, 4.407, 11.314], [8.915, 3.646, 15.017], [1.156, 5.18, 10.766], [11.0, 4.725, 16.816], [2.392, 4.933, 18.77], [0.772, 2.329, 15.525], [0.599, 10.645, 14.498], [0.419, 7.394, 17.264], [2.041, 7.314, 19.594], [3.929, 2.628, 16.86], [9.265, 0.591, 14.038], [7.817, 8.023, 13.845], [2.32, 7.914, 13.328], [7.504, 0.768, 16.596], [6.038, 3.045, 15.321], [6.926, 5.663, 14.715], [8.184, 7.245, 17.327], [0.111, 3.908, 15.361], [0.74, 8.622, 13.111], [7.531, 9.953, 15.01], [1.14, 10.454, 16.627], [9.37, 2.372, 18.526], [6.977, 3.599, 13.637], [5.06, 6.773, 15.53], [9.431, 9.08, 15.789]]}, "run_times": ["melt and quench of 2 cells with the learned potential PET-MAD, 64 runs (171 atoms): 2,659 to 7,281 s each on 4 vCPUs (AMD EPYC, Intel Xeon).", "r²SCAN relaxation, 127 runs (171 atoms): 703 to 15,956 s each on 16 vCPUs (AMD EPYC, Intel Xeon).", "HSE06 single point, 4 runs (171 atoms): 905 to 3,491 s each on 16 vCPUs (AMD EPYC, Intel Xeon).", "r²SCAN relaxation, with no result as it passed its time limit: 21,604 s on 16 vCPUs (AMD EPYC)."]}